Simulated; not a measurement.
{"formula": "C14H13NOS", "space_group": "P2_1", "property": "Bader charges", "method": {"name": "r²SCAN+rVV10, with Bader's analysis of the density", "program": "our DFT code", "known_error": "In our tests on over 100 crystals, our DFT code's and VASP's mean charges of an element differed by 0.01 e in the median, and by about 0.3 e at most, in perchlorates, where our DFT code's match a calculation with all the electrons."}, "notes": ["Sites are numbered by element in the order of the structure's list, and are given only where an element's atoms differ by 0.05 e or more.", "A Bader charge is not an oxidation state: in a salt it's usually smaller, and in an alloy it also counts how the atoms share the space.", "Our own script averages the atoms' charges, and gives any maximum of the density on a bond between two like atoms of a non-metal or metalloid to those atoms.", "The remaining notes are on the crystal's structure and ground state.", "In a crystal of molecules, the gap in r²SCAN+rVV10 was typically 35 to 45% narrower than by G₀W₀ in our tests."], "structure": {"cell": {"a": 9.81, "b": 5.85, "c": 9.761, "beta": 103.84}, "sites": [["C", "2a", 0.0505, 0.0113, 0.1845], ["C", "2a", 0.0591, 0.5359, 0.7343], ["C", "2a", 0.0959, 0.1373, 0.0836], ["C", "2a", 0.1013, 0.6483, 0.3118], ["C", "2a", 0.2048, 0.0062, 0.0487], ["C", "2a", 0.2254, 0.6118, 0.4351], ["C", "2a", 0.2212, 0.81, 0.1272], ["C", "2a", 0.2689, 0.7828, 0.5356], ["C", "2a", 0.2964, 0.4037, 0.4497], ["C", "2a", 0.3038, 1, 0.9546], ["C", "2a", 0.3282, 0.6552, 0.0934], ["C", "2a", 0.3794, 0.7431, 0.6513], ["C", "2a", 0.4077, 0.3643, 0.5661], ["C", "2a", 0.4481, 0.533, 0.6678], ["H", "2a", 0.0386, 0.6766, 0.6581], ["H", "2a", 0.0534, 0.2993, 0.0404], ["H", "2a", 0.0716, 0.4852, 0.2584], ["H", "2a", 0.1646, 0.5587, 0.8017], ["H", "2a", 0.2137, 0.9449, 0.5247], ["H", "2a", 0.2505, 0.0036, 0.8423], ["H", "2a", 0.2638, 0.2713, 0.3704], ["H", "2a", 0.2865, 0.4889, 0.0507], ["H", "2a", 0.3834, 0.1355, 0.9749], ["H", "2a", 0.4116, 0.8746, 0.7303], ["H", "2a", 0.4181, 0.6221, 0.1827], ["H", "2a", 0.4623, 0.2017, 0.5759], ["H", "2a", 0.4664, 0.0038, 0.2405], ["O", "2a", 0.3754, 0.7814, 0.9866], ["N", "2a", 0.1279, 0.8134, 0.2105], ["S", "2a", 0.0543, 0.266, 0.6374]], "relaxed_in": "r²SCAN+rVV10", "starting_structure": "a measured one from the Crystallography Open Database"}, "values": {"mean_charges_e": {"C": 0.12, "H": 0.06, "O": -1.06, "N": -1.32, "S": -0.01}, "charges_of_unlike_sites_e": {"C1": 0.36, "C2": -0.08, "C3": -0.04, "C4": 0.32, "C5": -0.04, "C6": -0.03, "C7": 0.37, "C8": -0.05, "C9": -0.05, "C10": 0.45, "C11": 0.52, "C12": -0.03, "C13": -0.04, "C14": -0.04, "H1": 0.07, "H2": 0.09, "H3": 0.07, "H4": 0.08, "H5": 0.06, "H6": 0.04, "H7": 0.06, "H8": 0.04, "H9": 0.06, "H10": 0.05, "H11": 0.03, "H12": 0.06, "H13": 0.06}, "mean_basin_volumes_Å3": {"C": 9.9, "H": 6.2, "O": 14.8, "N": 10.8, "S": 25.1}}, "ground_state": {"method": "r²SCAN+rVV10", "program": "our DFT code", "energy_above_hull_meV_per_atom": 230, "magnetic_order": "none"}, "run_times": {"this_property": ["Our DFT code, r²SCAN+rVV10 single point with Bader charges (60 atoms, 72 k-points): 52 s on 16 vCPUs (Intel Xeon)."]}}